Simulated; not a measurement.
{"formula": "ZrRhIrSn", "space_group": "F-43m", "property": "optical response and colour of a metal", "method": {"name": "r²SCAN", "program": "dft", "known_error": "In our tests on 21 metals, its reflectance near 633 nm missed the measured one by 4 percentage points in the median, but by 19 to 28 in copper, TiN and AuAl₂, and in an earlier test by 38 in VN."}, "notes": ["The spectrum is that of independent particles, without local fields or spin–orbit coupling. The free electrons' damping isn't calculated, but taken as 0.1 eV. The transitions between bands are smeared by 0.1 eV, and their lifetimes, which would smooth peaks and dips, are left out.", "A reflectance is a flat surface's at normal incidence, and the colour is that of its mirror reflection in daylight. They and ε are means over polarisations. The film is free-standing and has that mean ε, and the sunlight is AM1.5G. The sphere is far smaller than the wavelength, and a value for a range is a mean over photon energy.", "These are the figures of the magnetic order that is given, and can change much with that order. The plasma energy and colour can be far off if the moments are false. Its magnetic order, with its orbitals, has less symmetry than the structure, and so adds to any difference between polarisations. Domains, or warmth, would average that part out.", "The lowest plasmon is taken as the first energy at which ε₁ rises through zero with an ε₂ under 2, or under 5 if that zero is sharp. The strongest peak of energy loss can lie far higher. Over 8 eV ε₁ often grazes zero, so the plasmon can be many eV wide, and another zero could have counted. Its energy hasn't been tested against measurement.", "The remaining notes are on the crystal's structure and ground state.", "The magnetic orders were compared without spin–orbit coupling, which is strong on Rh, and can change which is lowest."], "caution": "The crystal's structure or ground state is in some doubt; see the notes after the results.", "values": {"unscreened_plasma_energy_of_free_electrons_eV": 1.62, "least_unscreened_plasma_energy_over_polarisations_eV": 1.44, "polarisation_of_plasmon_and_onset": "in the direction in which the crystal conducts best", "lowest_plasmon_eV": 14.69, "interband_onset_eV": null, "reflectance_percent": {"450 nm": 47, "550 nm": 42, "633 nm": 43, "650 nm": 42}, "permittivity_at_633_nm": {"ε1": 14, "ε2": 14}, "interband_ε2": {"0.5 eV": 137, "0.75 eV": 52, "1 eV": 25, "1.25 eV": 11, "1.5 eV": 9.9, "2 eV": 14, "3 eV": 21, "5 eV": 14}, "colour_CIELAB": {"L*": 71, "a*": 4, "b*": -4, "C*": 6}, "sunlight_absorbed_by_an_opaque_piece_percent": 51, "daylight_through_a_10_nm_film_percent": 29, "absorption_of_a_small_sphere_in_water_um2_per_um3": {"400 to 700 nm": 7.8, "700 to 1350 nm": 7.5}, "mean_interband_ε2_from_800_to_2500_nm": 37}, "structure": {"cell": {"a": 6.509}, "sites": [["Zr", "4a", 0, 0, 0], ["Rh", "4c", 0.25, 0.25, 0.25], ["Ir", "4d", 0.75, 0.75, 0.75], ["Sn", "4b", 0.5, 0.5, 0.5]], "relaxed_in": "r²SCAN", "starting_structure": "a calculated one from the Alexandria database"}, "ground_state": {"method": "r²SCAN", "program": "dft", "energy_above_hull_meV_per_atom": 106, "magnetic_order": "antiferromagnetic"}, "notes_on_the_results": {"notes": ["The free electrons' plasma energy is 1.62 eV (1.7 at 38° from c, 1.7 at 38° from a and 1.4 at 55° from b). The plasmon is given for light polarised in the direction in which the crystal conducts best. That polarisation's ε₁ first rises through zero at 0.12 eV, but with an ε₂ of 126 that is too damped to count as a plasmon. The lowest zero that is sharp, or has little loss, is the plasmon at 14.69 eV.", "Up to 8 eV, the mean ε₂ of the transitions between bands has local peaks of 158 at 0.4 eV, 22 at 3.1 eV, 20 at 4.2 eV and 8.9 at 6.8 eV. For light polarised in the direction in which the crystal conducts best, the ε₂ of the transitions between bands is already over 1 at 0.3 eV, the lowest energy that is looked at, so no onset is given. A clear window, in which it stays under 1 just above the plasmon, is looked for only where the plasmon lies under 5 eV.", "Between 0.5 and 5 eV, a small sphere of it in water absorbs with its most prominent peak at 1.28 eV, where its cross-section for each volume is 12 μm² per μm³ and ε is −0.46 + 10i for the polarisation that absorbs most. By 5 eV that cross-section has risen further, to 38. The sphere's plasmon needs ε₁ near −3.5 and a small ε₂.", "The remaining notes are on the crystal's structure and ground state.", "DFT often gives a metal weak moments that the real one lacks, so this one's may not be real.", "Spin–orbit coupling takes the ground state's density of states at the Fermi level from 0.32 to 0.21 per eV per atom."]}, "run_times": {"this_property": ["r²SCAN single point with independent-particle optics (8 atoms, 1,728 k-points, 132 bands, k·p interpolation between the k-points, spin-polarised): 2.3 min on 16 vCPUs (Intel Xeon)."]}}